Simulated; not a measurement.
{"formula": "Li6Pd2O7", "space_group": "P-1", "property": "orbital make-up of the electronic states", "method": {"name": "r²SCAN, with Löwdin's projections of the states", "program": "our DFT code", "known_error": "In our tests on 61 crystals, our DFT code and VASP agreed within 0.05 eV on a centre and 1 point on a share nine times in ten, but another choice of orbitals often changes a share by 10 to 60% of itself, and typically moves a centre by 0.1 eV, or by 0.3 for an early metal's d and 0.7 for a metal's p."}, "notes": ["Our DFT code projects the states on free atoms' orbitals, made orthogonal by Löwdin's method, and our own script averages over energy, so counts and shares are approximate.", "A shell's centre is the mean energy of the middle 80% of its filled states, over all its element's atoms, and its marks are the means around their 10% and 90% points. Its count includes its share of the bonds, so a formally empty shell has one too.", "What a shell has below the lowest energy that is counted, as in the 2s bands of N, O and F, is left out, so its count can be short.", "Energies are from the valence-band top, and states are counted down to −12 eV. A shell may have gaps between its marks, so its centre is a mean and needn't be a level. Weight in a distant band can pull a mark far out, and the centre too.", "The shares of the highest filled and the lowest empty state are means over any states that are degenerate with them. Those within 0.3 eV can differ, since a flatter band nearby can outweigh that state.", "The rest of the states lies in shells that aren't named, such as most elements' outer s, or in no orbital, as between the atoms. Most metals' empty p shells aren't projected on, so their neighbours' counts and shares take in part of that weight.", "The remaining notes are on the crystal's structure and ground state.", "In our tests on compounds of Rh, Ir, Pd, Pt or Au with oxygen or a halogen, the gap in r²SCAN was typically 30 to 50% narrower than HSE06's, which may itself be too wide."], "structure": {"cell": {"a": 5.081, "b": 5.097, "c": 5.812, "alpha": 72.8, "beta": 88.84, "gamma": 79.54}, "sites": [["Li", "2i", 0.1287, 0.2942, 0.6928], ["Li", "2i", 0.137, 0.2702, 0.169], ["Li", "2i", 0.4227, 0.7234, 0.5564], ["Pd", "2i", 0.3694, 0.7526, 0.0649], ["O", "1a", 0, 0, 0], ["O", "2i", 0.237, 0.5199, 0.3639], ["O", "2i", 0.2745, 0.5096, 0.8759], ["O", "2i", 0.4912, 0.9948, 0.2405]], "relaxed_in": "r²SCAN", "starting_structure": "a calculated one from the Open Quantum Materials Database"}, "values": {"filled_shells": {"Pd 4d": {"electrons_per_atom": 7.9, "centre_eV": -3.84, "lower_mark_eV": -6.0, "upper_mark_eV": -0.5}, "O 2p": {"electrons_per_atom": 5.1, "centre_eV": -2.59, "lower_mark_eV": -5.6, "upper_mark_eV": -0.5}}, "shares_within_0.3_eV_of_the_valence_band_top_percent": {"O 2p": 67, "Pd 4d": 29, "the rest": 4}, "shares_within_0.3_eV_of_the_conduction_band_bottom_percent": {"O 2p": 46, "Pd 4d": 45, "the rest": 9}, "shares_of_the_highest_filled_state_percent": {"O 2p": 71, "Pd 4d": 27, "the rest": 2}, "shares_of_the_lowest_empty_state_percent": {"Pd 4d": 47, "O 2p": 44, "the rest": 9}}, "ground_state": {"method": "r²SCAN", "program": "our DFT code", "energy_above_hull_meV_per_atom": 46, "magnetic_order": "none"}, "run_times": {"this_property": ["Our DFT code, r²SCAN single point with density of states (15 atoms, 150 k-points, 1,320-point k-mesh for the density of states): 51 s on 16 vCPUs (Intel Xeon)."]}}